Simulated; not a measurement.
{"formula": "C11H8Cl2N2O2", "space_group": "P-1", "property": "relaxed structure and formation energy", "method": {"name": "r²SCAN+rVV10", "program": "dft", "known_error": "On molecular and organic crystals with hydrogen in our tests, none with a Hubbard U, it put 14 formation energies 0.1 eV per atom below their measured enthalpies, and made volumes 5% too small, on average. Its competing phases and elements may have used any of our builds. Put on one zero, their energies agreed within 0.13 meV per atom in nine of ten, but about one magnetic run in fifty ended in another state."}, "notes": ["The hull is built from a list of measured and predicted phases of these elements, in the same method. Most of those were relaxed by a learned potential and then loosely by DFT, which in a few left the potential's cell as it was.", "The formation energy leaves out zero-point energy, which matters with so much hydrogen.", "The cohesive energy is relative to free atoms, and not to free molecules.", "An organic compound can lie far above the hull and still keep, since its bonds change only over high barriers.", "The groups are judged by their atoms' distances, and leave out bonds to metals.", "A label such as C1 counts that element's sites, in the structure's order.", "The formation energy is relative to graphite, H₂ molecules, O₂ molecules, N₂ molecules and Cl₂ molecules.", "Our list of phases has no other structure of this formula, so none was compared.", "In a crystal of molecules, the gap in r²SCAN+rVV10 was typically 35 to 45% narrower than by G₀W₀ in our tests."], "values": {"formation_energy_eV_per_atom": -0.135, "energy_above_hull_meV_per_atom": 370, "cohesive_energy_eV_per_atom": 4.99, "band_gap_eV": 2.63, "gap_is_direct": false, "least_direct_gap_eV": 2.73, "density_g_per_cm3": 1.66, "volume_Å3_per_atom": 10.83, "magnetic_order": "none", "covalent_groups_of_non_metals_per_formula_unit": {"C11H8Cl2N2O2": 1}, "dimensions_of_bonding": 0, "is_polar": false, "nearest_neighbours_Å": {"C–H": 1.08, "C–O": 1.21, "C–N": 1.32, "C–C": 1.37, "N–N": 1.37, "C–Cl": 1.73}, "neighbours": {"C1, C7, C8 and C11": "1 H at 1.08 Å and 2 C at 1.37 to 1.42 Å (C–C–C 105 to 120°)", "C2": "1 O at 1.36 Å and 2 C at 1.39 and 1.40 Å", "C3 and C4": "2 C at 1.38 to 1.40 Å (121 to 122° apart) and 1 Cl at 1.73 to 1.74 Å", "C5": "1 O at 1.21 Å, 1 N at 1.39 Å and 1 C at 1.51 Å", "C6": "2 H at 1.09 and 1.10 Å (107° apart), 1 O at 1.41 Å and 1 C at 1.51 Å (O–C–C 112°)", "C9 and C10": "1 H at 1.08 Å, 1 N at 1.32 to 1.37 Å and 1 C at 1.37 to 1.42 Å (N–C–C 106 to 112°)", "H1, H2, H3, H4, H5, H6, H7 and H8": "1 C at 1.08 to 1.10 Å", "O1": "1 C at 1.21 Å", "O2": "2 C at 1.36 and 1.41 Å (119° apart)", "N1": "1 N at 1.37 Å and 2 C at 1.37 and 1.39 Å", "N2": "1 C at 1.32 Å and 1 N at 1.37 Å (C–N–N 104°)", "Cl1 and Cl2": "1 C at 1.73 to 1.74 Å"}, "lowest_mixture_of_other_formulas": [{"formula": "NH4Cl", "space_group": "P-43m", "share_of_atoms": 0.48, "formation_energy_eV_per_atom": -0.706, "structure_is_from": "the Materials Project"}, {"formula": "C", "share_of_atoms": 0.4}, {"formula": "CO2", "space_group": "Pa-3", "share_of_atoms": 0.12, "formation_energy_eV_per_atom": -1.384, "structure_is_from": "the Materials Project"}], "energy_above_that_mixture_meV_per_atom": 370}, "structure": {"cell": {"a": 4.064, "b": 10.158, "c": 13.163, "alpha": 88.31, "beta": 85.98, "gamma": 87.82}, "sites": [["C", "2i", 0.0726, 0.1677, 0.048], ["C", "2i", 0.0868, 0.8348, 0.7706], ["C", "2i", 0.0876, 0.1106, 0.1444], ["C", "2i", 0.1204, 0.7179, 0.9632], ["C", "2i", 0.1946, 0.7433, 0.5464], ["C", "2i", 0.2742, 0.8692, 0.5965], ["C", "2i", 0.2843, 0.7216, 0.7846], ["C", "2i", 0.3003, 0.6625, 0.8808], ["C", "2i", 0.2786, 0.2411, 0.6703], ["C", "2i", 0.388, 0.6084, 0.399], ["C", "2i", 0.3957, 0.3691, 0.6834], ["H", "2i", 0.1026, 0.1869, 0.7188], ["H", "2i", 0.2103, 0.1236, 0.9836], ["H", "2i", 0.257, 0.9525, 0.5429], ["H", "2i", 0.2361, 0.5264, 0.422], ["H", "2i", 0.3268, 0.4346, 0.7448], ["H", "2i", 0.4303, 0.679, 0.721], ["H", "2i", 0.4553, 0.575, 0.892], ["H", "2i", 0.5291, 0.8629, 0.6189], ["O", "2i", 0.0107, 0.3326, 0.4196], ["O", "2i", 0.0489, 0.8987, 0.68], ["N", "2i", 0.384, 0.7192, 0.4562], ["N", "2i", 0.4096, 0.1879, 0.586], ["Cl", "2i", 0.1408, 0.6445, 0.0837], ["Cl", "2i", 0.3189, 0.9661, 0.1607]], "relaxed_in": "r²SCAN+rVV10", "before_relaxation": {"source": "a measured one from the Crystallography Open Database", "space_group": "P-1", "cell": {"a": 4.203, "b": 10.307, "c": 13.497, "alpha": 87.51, "beta": 83.77, "gamma": 88.33}, "sites": [["C", "2i", 0.0646, 0.1735, 0.0472], ["C", "2i", 0.0754, 0.8245, 0.7746], ["C", "2i", 0.0879, 0.1206, 0.1414], ["C", "2i", 0.1248, 0.7169, 0.9638], ["C", "2i", 0.1884, 0.7405, 0.5509], ["C", "2i", 0.2588, 0.8618, 0.602], ["C", "2i", 0.2676, 0.715, 0.788], ["C", "2i", 0.2924, 0.6613, 0.8824], ["C", "2i", 0.2936, 0.2292, 0.6638], ["C", "2i", 0.3813, 0.6202, 0.4001], ["C", "2i", 0.4099, 0.3516, 0.6799], ["H", "2i", 0.1439, 0.1859, 0.7082], ["H", "2i", 0.175, 0.1358, 0.9918], ["H", "2i", 0.257, 0.9356, 0.5548], ["H", "2i", 0.263, 0.5452, 0.412], ["H", "2i", 0.3542, 0.4026, 0.7346], ["H", "2i", 0.3807, 0.6774, 0.733], ["H", "2i", 0.4219, 0.5879, 0.891], ["H", "2i", 0.4709, 0.8536, 0.624], ["O", "2i", 0.0082, 0.3371, 0.4171], ["O", "2i", 0.0309, 0.8844, 0.6851], ["N", "2i", 0.3767, 0.723, 0.4605], ["N", "2i", 0.4192, 0.1826, 0.5793], ["Cl", "2i", 0.1593, 0.65, 0.0825], ["Cl", "2i", 0.3157, 0.9802, 0.1567]]}}, "measured": ["Measured at an unlisted temperature: a = 4.203 Å, b = 10.307 Å, c = 13.497 Å, α = 87.51°, β = 83.77° and γ = 88.33° (Karamat et al., Acta Crystallographica E, 2010; COD 2227988). The relaxed volume is 6.7% smaller. In the measured cell, the relaxed fractional coordinates put every atom but H within 0.20 Å of its measured place, and every H within 0.38 Å. A measured place of H is often rough, above all where it was found with X-rays, which hardly see H and put it too near the atom that it is bonded to."], "notes_on_the_results": {"notes": ["DFT reaches this structure both by itself and after a learned potential has taken the relaxation's first steps. No distortion of lower symmetry was looked for, except any that an order of spins or orbitals brings, so the crystal may be unstable against one.", "Its volume ends 7% smaller than in the measured structure from which it began. The calculation leaves out thermal and zero-point expansion.", "The strongest bonds, judged by their lengths, form separate C₁₁H₈O₂N₂Cl₂ groups, and the shortest contact between those is H–O at 2.20 Å. Between atoms other than H it is O–N at 3.07 Å.", "No moments survive from a start with parallel spins.", "The band gap is indirect, from the zone-boundary point k = (0.5, 0, 0) to the zone-boundary point k = (0, 0, 0.5). The least direct gap lies at the zone-boundary point k = (0, 0, 0.5). Here k is in the reciprocal axes of the conventional cell."]}, "run_times": {"relaxation_and_ground_state": ["The learned potential PET-MAD, first guess at the structure, which DFT may not use (50 atoms): 45 s on 4 vCPUs (AMD EPYC).", "r²SCAN+rVV10 single point, 2 runs (50 atoms, 20 k-points, spin-polarised): 8 to 10 s each on 16 vCPUs (AMD EPYC).", "r²SCAN+rVV10 relaxation, 5 runs (50 atoms): from 7 s (12 k-points, 5 steps) to 38 s (80 k-points, 2 steps) on 16 vCPUs, summing to 1.9 min.", "r²SCAN+rVV10 single point with band energies, 2 runs (50 atoms, 20 k-points): 8 s (bands at 14 k-points) and 24 s (bands at 53 k-points) on 16 vCPUs.", "Together these used 47 vCPU-minutes."]}}